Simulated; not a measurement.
{"step": "Rh(CH3)(CO)2* + H* → Rh(CO)2* + CH4*", "face": "Rh(100)", "about": "Part of a network of reactions for the thermal atomic layer deposition of Rh on itself. The slab was cut from the crystal at rev-vdW-DF2's lattice (a = 3.811 Å), and is 7.6 Å thick, with its lowest 60% of atoms held. In rev-vdW-DF2 its surface energy is 14% above that of the lowest face that was tried, (111). In rev-vdW-DF2's tests of this slab with Cl, CO and an adatom, a finer k-mesh than the energies' moved an energy of adsorption by up to 0.01 eV (0.6%), a wider cell (where the site was the same) by 0.007 eV (0.4%), and more held layers by 0.02 eV (1.1%), where the percentages are of those energies' mean size.", "method": "Plane-wave PAW DFT in our DFT code. rev-vdW-DF2 made the structures and vibrations, from starts that learned potentials proposed, and r²SCAN+rVV10, optB88-vdW and RPBE are single points on those structures. optB88-vdW is close kin to rev-vdW-DF2, so their agreement shows little, and RPBE has no dispersion, so it binds large fragments too weakly. A star marks what is adsorbed. Each fragment is alone in its cell on a clean face, where a film that grows is crowded and rough. Energies are electronic, with no zero-point energy unless they say so. The slab is Rh80, with its lowest 48 atoms held, in a cell of 1.16 nm² by 25 Å, with a dipole correction. Its k-mesh is 2×2 shifted for structures and 3×3 for energies, which are extrapolated from a Gaussian smearing of 0.2 eV. Each energy had a search for lower electronic states. rev-vdW-DF2's also tested for a magnet, and the other methods have spin only where it found one. Wavenumbers are with the slab held still, so by the reduced mass the stretch of a bond to one of its atoms is too low, by up to about half where that atom is much the lighter. Reactants and products are each at their lowest found, and apart, from runs that aren't among those timed here. Atoms count as bonded within 1.22 times the sum of their covalent radii plus 0.1 Å, and hollows of different stacking aren't told apart.", "search": "The learned potential PET-MAD began 18 scans and 40 guesses with the bonds half made, and refined the lowest, which it also tried at 24 other places. Another learned potential climbed from 32 copies of the lowest tops. DFT tried 1 of the lowest paths, and a lower one may exist. Moves between sites and conformers are taken to be faster than the step. One calculator jumped between all these structures, which is the likely cause of any warning on its trajectory's energy.", "known_errors": ["Against 15 barriers of small molecules on Ru, Rh, Ir and NiAl, derived from measurements (three are those of functionals that match molecular beams, one of them RPBE), the mean absolute error was 0.41 eV (46% of the mean size) in rev-vdW-DF2, 0.50 (55%) in r²SCAN+rVV10, 0.35 (39%) in optB88-vdW and 0.16 (18%) in RPBE. On average rev-vdW-DF2 put the 7 from the gas 0.56 eV (77%) too low, the 5 splittings on the surface 0.29 eV (31%) too low and the 3 recombinations 0.28 eV (22%) too high. In rev-vdW-DF2, 29 differences between them of over 0.2 eV (0.87 on average) were 58% off, and 86% had the right sign. So rev-vdW-DF2 missed our pass mark (0.2 eV and 25%, with differences under 50% off and 85% right in sign). RPBE met it. Trends between faces are barely tested. No measured case had a halogen, a precursor or a large ligand, or was on Mo or a silicide.", "In all 26 whole reactions that were checked against tabulated enthalpies (of metal halides, carbonyls and RuO₄), all four methods put the way from the gaseous precursor to the film too far uphill, by a mean 1.6 to 1.9 eV a molecule (47% to 57% of the mean size). Their spread doesn't show this error, and how it's shared among the steps is unknown.", "A random 162 steps were searched again on PET-MAD alone, about three times as hard and from another seed. In rev-vdW-DF2 its top was over 0.1 eV lower (about 14% of a typical barrier) in 24, and that much higher in 11. Only 10 of the lower ones were converged saddles that lead to the products, and those were at most 0.5 eV lower.", "As a test of the program alone, VASP made r²SCAN+rVV10 single points on the same structures for 1099 steps of smaller fragments without spin. Its barriers differed from our DFT code's by a mean 0.004 eV (0.6% of their mean size), and by at most 0.03."], "outcome": "The top is a saddle that was converged on DFT's forces, with a negative curvature along its mode. DFT relaxations from its two sides gave the structures before and after it. Those could stop at 0.05 eV/Å, so either may be a shelf and no true minimum. It's the highest point of a path of several stages, not all of which DFT followed.", "top_above_the_reactants_eV": {"rev-vdW-DF2": 0.51, "r²SCAN+rVV10": 0.63, "optB88-vdW": 0.49, "RPBE": 0.29, "range": "0.34 eV, 71% of their mean size (0.14 eV without RPBE)"}, "reaction_energy_eV": {"rev-vdW-DF2": -0.07, "r²SCAN+rVV10": 0.07, "optB88-vdW": -0.19, "RPBE": -0.55, "range": "0.62 eV, 282% of their mean size (0.26 eV without RPBE)", "signs": "differ"}, "rates": {"about": "By transition-state theory, at kT/h over the highest in free energy of the top and the two sides, with no tunnelling, diffusion or count of equivalent paths. Where two fragments meet, a constant is per site, and is to be multiplied by both coverages. The adsorbate's atoms vibrate harmonically on a rigid slab, with imaginary modes and those under 50 cm⁻¹ raised to that, which understates the entropy of what is loosely bound.", "°C": [200, 300, 400], "forward": {"rev-vdW-DF2_zero_point_change_to_the_top_eV": 0.03, "rev-vdW-DF2_prefactor_over_the_top_at_300_°C_per_s": "7.9e+12", "log10_rate_constant_per_s": {"rev-vdW-DF2": [7.1, 8.1, 8.9], "r²SCAN+rVV10": [5.8, 7.0, 7.9], "optB88-vdW": [7.3, 8.3, 9.0], "RPBE": [9.4, 10.1, 10.5], "range": [3.6, 3.1, 2.6], "range_without_RPBE": [1.5, 1.3, 1.1]}}, "backward": {"rev-vdW-DF2_zero_point_change_to_the_top_eV": -0.09, "rev-vdW-DF2_prefactor_over_the_top_at_300_°C_per_s": "1.3e+10", "log10_rate_constant_per_s": {"rev-vdW-DF2": [5.0, 5.8, 6.4], "r²SCAN+rVV10": [5.1, 5.9, 6.5], "optB88-vdW": [3.9, 4.9, 5.7], "RPBE": [2.2, 3.5, 4.5], "range": [2.9, 2.4, 2.0], "range_without_RPBE": [1.2, 1.0, 0.8]}}}, "in_rev-vdW-DF2": {"apart": {"Rh(CH3)(CO)2*": "Rh to 4 Rh; C to 1 Rh (×3)", "H*": "H to 2 Rh", "Rh(CO)2*": "Rh to 4 Rh; C to 1 Rh (×2)", "CH4*": "no bond to the slab"}, "along_the_path": {"before": {"eV_against_the_top_on_the_structures_mesh": -0.15, "parting_Rh1–C2_Å": 2.1, "forming_C2–H10_Å": 2.45, "bonded": "Rh to 4 Rh; C to 1 Rh (×2); H to 1 Rh"}, "top": {"eV_against_the_top_on_the_structures_mesh": 0.0, "parting_Rh1–C2_Å": 2.17, "forming_C2–H10_Å": 1.66, "bonded": "Rh to 4 Rh; C to 1 Rh (×2); H to 1 Rh"}, "after": {"eV_against_the_top_on_the_structures_mesh": -0.7, "parting_Rh1–C2_Å": 2.71, "forming_C2–H10_Å": 1.12, "bonded": "Rh to 4 Rh; C to 1 Rh (×2)"}}, "at_the_top": {"bonds_to_the_slab_Å": {"Rh1–Rh(s)": [2.63, 2.68, 2.68, 2.73], "C6–Rh(s)": [1.98], "C8–Rh(s)": [1.98], "H10–Rh(s)": [1.96]}, "own_bonds_Å": {"Rh1–C2": 2.17, "Rh1–C6": 2.05, "C6–O7": 1.18, "Rh1–C8": 2.05, "C8–O9": 1.18, "Rh1–H10": 1.65}, "bader_charge_e": -0.23, "bader_charges_e": {"Rh1": 0.3, "C2": -0.14, "C6": 0.81, "O7": -1.08, "C8": 0.81, "O9": -1.08}, "work_function_eV": {"clean": 5.37, "with_it": 5.37}, "d_band_centre_of_the_bonded_atoms_when_clean_eV": -1.69, "largest_move_of_a_slab_atom_Å": 0.17, "wavenumbers_cm-1": "722i 36 46 86 89 128 139 156 174 199 214 332 358 377 385 416 432 471 501 757 866 1175 1378 1411 1605 1807 1830 2928 3037 3083", "structure_Å": "Rh1 0.00 0.00 1.88; C2 0.92 -0.92 3.61; H3 0.70 -1.98 3.78; H4 1.98 -0.69 3.77; H5 0.29 -0.29 4.27; C6 1.24 1.62 2.09; O7 1.61 2.26 3.00; C8 -1.62 -1.25 2.09; O9 -2.26 -1.62 3.00; H10 1.17 -1.17 1.99; Rh(s) -1.50 -1.35 0.12; Rh(s) -1.42 1.42 0.04; Rh(s) 1.33 -1.33 0.05; Rh(s) 1.35 1.50 0.12"}}, "run_times": ["a search for a fragment's poses with the learned potential PET-MAD (89 atoms): 642 s on 16 vCPUs (AMD EPYC).", "a search for a step's saddles with the learned potential PET-MAD (90 atoms): 2,781 s on 16 vCPUs (Intel Xeon).", "rev-vdW-DF2 search for a saddle and its ends in our DFT code, with the learned potential PET-MAD choosing the steps (90 atoms): 937 s on 16 vCPUs (Intel Xeon).", "rev-vdW-DF2 relaxation of a slab in our DFT code (80 atoms): 67 s on 16 vCPUs (Intel Xeon).", "rev-vdW-DF2 single point on a slab in our DFT code, with a search for lower electronic states, 3 runs (80 to 90 atoms): 36 to 509 s each on 16 vCPUs (AMD EPYC).", "r²SCAN+rVV10 single point on a slab in our DFT code, with a search for lower electronic states, 2 runs (80 to 90 atoms): 157 to 207 s each on 16 vCPUs (AMD EPYC).", "optB88-vdW single point on a slab in our DFT code, with a search for lower electronic states, 2 runs (80 to 90 atoms): 113 to 129 s each on 16 vCPUs (Intel Xeon).", "RPBE single point on a slab in our DFT code, with a search for lower electronic states, 2 runs (80 to 90 atoms): 153 to 186 s each on 16 vCPUs (Intel Xeon).", "searches for saddles and their ends with a learned potential, and not DFT (90 atoms): 34 s on one shared H100.", "rev-vdW-DF2 force constants of an adsorbate by finite differences in our DFT code, 2 runs (90 atoms): 663 to 700 s each on 16 vCPUs (AMD EPYC)."]}